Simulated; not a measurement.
{"formula": "HgInAsSe", "space_group": "R3m", "property": "Raman spectrum", "method": {"name": "harmonic modes at Γ, from force constants by displacements in r²SCAN+rVV10", "program": "The DFT code, with our own scripts for the modes and their symmetries", "known_error": "In our tests on 8 metals, half of 23 measured Raman lines were met within 2.1%, but three were 13 to 15% off."}, "notes": ["Only a few kinds of bond are examined in naming a mode's motion, so it may also stretch others.", "The lines' areas aren't calculated.", "The k-points can move a metal's low modes far: in our tests a denser mesh raised one by half in one metal, and made a large imaginary one real in another.", "The values leave out spin–orbit coupling."], "caution": "Some of these results are doubtful; see the notes after them.", "values": {"lines_allowed_by_symmetry": 6, "strongest_line_cm-1": null, "strongest_line_percent_of_area": null, "strongest_line_efficiency_1e-9_per_cm_per_sr": null, "total_efficiency_1e-9_per_cm_per_sr": null, "lines": [{"frequency_cm-1": 24, "symmetry": "E", "kinetic_energy_and_motion": "Hg 38%, In 36%, As 22%"}, {"frequency_cm-1": 112, "symmetry": "A1", "kinetic_energy_and_motion": "Hg 49%, In 29%, Se 22%"}, {"frequency_cm-1": 121, "symmetry": "E", "kinetic_energy_and_motion": "Se 79%, Hg 19%"}, {"frequency_cm-1": 190, "symmetry": "A1", "kinetic_energy_and_motion": "In 45%, Se 38%, As 16%"}, {"frequency_cm-1": 204, "symmetry": "A1", "kinetic_energy_and_motion": "As 68%, Se 24%; stretches Hg–As"}, {"frequency_cm-1": 221, "symmetry": "E", "kinetic_energy_and_motion": "As 62%, In 38%; stretches In–As"}], "optical_modes_by_where_symmetry_allows_them": {"Raman and infrared": "3A1 + 3E"}}, "structure": {"cell": {"a": 4.311, "c": 21.274}, "sites": [["Hg", "3a", 0, 0, 0], ["In", "3a", 0, 0, 0.4926], ["As", "3a", 0, 0, 0.1207], ["Se", "3a", 0, 0, 0.6159]], "relaxed_in": "r²SCAN+rVV10", "starting_structure": "a calculated one, made by putting other elements into a structure from the Materials Project or the Crystallography Open Database and relaxing it with the learned potential PET-OMat"}, "ground_state": {"method": "r²SCAN+rVV10", "program": "dft", "energy_above_hull_meV_per_atom": 24, "magnetic_order": "none"}, "notes_on_the_results": {"notes": ["In r²SCAN+rVV10 the crystal has no gap, so any laser would be in resonance.", "A separate calculation of its harmonic spectrum, by frozen waves, found no imaginary mode at its own wavevectors.", "The remaining notes are on the crystal's structure and ground state.", "The ground state's bands, in r²SCAN+rVV10, touch or overlap only slightly, and that functional can close a real gap."]}, "run_times": {"this_property": ["r²SCAN+rVV10 finite-difference Γ-point phonons with their ground state (4 atoms, 2,048 k-points): 3.3 min on 16 vCPUs (Intel Xeon)."]}}